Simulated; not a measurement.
{"formula": "LaAlH6", "space_group": "R-3m", "property": "spin–orbit splittings at the band edges", "method": {"name": "r²SCAN with spin–orbit coupling", "program": "dft", "known_error": "In our tests on 11 semiconductors with no atom heavier than tellurium, r²SCAN's split-off energies were typically 5% under the measured ones (in Carrier and Wei, arXiv:cond-mat/0403409), while its gaps are usually too narrow, and its spin splittings have had only one test against measurement (Sakano et al., arXiv:1205.3005)."}, "notes": ["The bands, and so the gap, were made self-consistent with spin–orbit coupling, with no atom moved.", "The crystal has an inversion, which with time reversal keeps every level twofold, so no band's spins are split.", "Coordinates of k are in the reciprocal axes of the conventional cell.", "The remaining notes are on the crystal's structure and ground state.", "The gap in r²SCAN is typically 20 to 30% too narrow, by our tests."], "structure": {"cell": {"a": 6.522, "c": 6.298}, "sites": [["La", "3a", 0, 0, 0], ["Al", "3b", 0, 0, 0.5], ["H", "18h", 0.1175, 0.8825, 0.6741]], "relaxed_in": "r²SCAN", "starting_structure": "a calculated one from the Materials Project"}, "values": {"r²SCAN_gap_without_the_coupling_eV": 2.95, "r²SCAN_gap_with_the_coupling_eV": 2.95, "valence_top_at": "near k = (0.5, 0, 0.5)", "conduction_bottom_at": "Γ", "valence_spin_splitting_meV": 0, "valence_spin_splitting_coefficient_α_eV_Å": 0, "conduction_spin_splitting_meV": 0, "conduction_spin_splitting_coefficient_α_eV_Å": 0}, "ground_state": {"method": "r²SCAN", "program": "dft", "energy_above_hull_meV_per_atom": 0, "magnetic_order": "none"}, "notes_on_the_results": {"notes": ["Without the coupling, neither edge is a threefold level that lies clear of the other bands, so no split-off energy is given."]}, "run_times": {"this_property": ["r²SCAN+SOC single point with band energies (8 atoms, 128 k-points, with a search for the band edges over many further k-points): 5 s on 16 vCPUs (AMD EPYC)."]}}